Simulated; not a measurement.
{"formula": "Cu2GaAlTe4", "space_group": "I-4", "property": "point defect", "of": {"defect": "Cu on Ga's site"}, "method": {"name": "HSE06 supercell at one k-point, with the atoms held where r²SCAN+rVV10 left them after a search in PBEsol, and corrected for its size", "program": "VASP 6.6.1, with our DFT code for the band gap and the permittivities, and pydefect 0.10.1 for the correction", "known_error": "This sort of defect wasn't checked systematically, but donors' levels deeper than 0.1 eV were 0.3 eV from measured ones on average, and anion vacancies' 0.5 eV."}, "notes": ["Charges from +2 to −4 were calculated, in a supercell of 48 atoms whose images lie 11.2 Å apart. There, at one mean-value k-point, away from Γ, VASP relaxed 20 defect structures with PBEsol, and then, with r²SCAN+rVV10, the best at each charge that the defect held. A relaxation stops, often at its first step in the second functional, once it is predicted to gain under 4 meV more in the first or 8 meV in the second, and that gain is counted. One that runs out of steps may have up to 50 meV left. The size correction (after Kumagai and Oba) uses a static permittivity of 11.4 to 12.0 by axis.", "Where Cu has a partly filled d or f shell, its levels are less sure, since its structures and spins are r²SCAN's, and a hybrid too can misplace such a shell.", "Only the nearest neighbours are listed, so longer bonds may be left out.", "The remaining notes are on the crystal's structure and ground state.", "r²SCAN+rVV10 puts Cu's and Ag's filled d levels too high, so such a compound's gap is typically 0.6 to 1.1 eV too narrow, and can close.", "With spin–orbit coupling a gap in r²SCAN+rVV10 is usually too narrow, so it needn't be nearer the real one than the gap without."], "caution": "Some of these results are doubtful; see the notes after them.", "structure": {"cell": {"a": 6.009, "c": 11.95}, "sites": [["Cu", "2a", 0, 0, 0], ["Cu", "2c", 0, 0.5, 0.25], ["Ga", "2b", 0, 0, 0.5], ["Al", "2d", 0, 0.5, 0.75], ["Te", "8g", 0.2395, 0.2497, 0.1253]], "relaxed_in": "r²SCAN+rVV10", "starting_structure": "a calculated one from the Open Quantum Materials Database"}, "values": {"host_band_gap_eV": 1.59, "stable_charges": [0, -1, -2], "transition_levels": [{"charges": "0/-1", "above_valence_band_eV": null, "below_conduction_band_eV": null}, {"charges": "-1/-2", "above_valence_band_eV": null, "below_conduction_band_eV": null}]}, "ground_state": {"method": "r²SCAN+rVV10", "program": "our DFT code", "energy_above_hull_meV_per_atom": 1, "magnetic_order": "none"}, "notes_on_the_results": {"notes": ["VASP then ran HSE06 on four of the defect's structures and on the perfect cell, with the atoms held. Those are the states that were stable in r²SCAN or might become so, and the hybrid hasn't tested any other charge. The valence-band top is the perfect cell's highest level, moved by r²SCAN's step from its k-point to the true top, and the gap of 1.6 eV is HSE06's by our DFT code. These values leave out spin–orbit coupling, which narrows the ground state's gap by 0.16 eV.", "A carrier is widely spread in the hybrid. In so small a cell its exchange with itself and the size correction then make its level too deep, so that isn't settled. In our tests such acceptors came out 0.15 to 0.35 eV deeper than measured.", "As the Fermi level rises through the gap, the defect's charge goes from 0 to −1, then −2. (0/−1) isn't settled, and came out 0.24 eV above the valence-band top and 1.35 eV below the conduction-band bottom. (−1/−2) isn't settled, and came out 0.65 eV above the valence-band top and 0.94 eV below the conduction-band bottom. No positive state was found to be stable in the gap (though the crossing (+1/0) lies only 0.09 eV inside the valence band).", "Counting from the valence-band top, the study from r²SCAN+rVV10's energies, in the same gap, has (0/−1) at 0.14 eV; (−1/−2) at 0.50 eV. Not all of that study's levels are settled.", "At a charge of −2, it has 4 Te at 2.56 Å, where Ga had 4 Te at 2.64 Å. At a charge of −1, with one unpaired electron and 36% of the atoms' spin on one Cu and two Te, it has 4 Te at 2.56 Å, where Ga had 4 Te at 2.64 Å. At a charge of 0, it has 4 Te at 2.54 to 2.57 Å, where Ga had 4 Te at 2.64 Å.", "At a charge of 0 and −1 a carrier has a wide orbital, which in so small a cell gains up to 0.10 eV too much by exchange with itself, so it may be bound that much less."]}, "run_times": {"this_property": ["Our DFT code, r²SCAN single point, 2 runs (8 atoms): 13 s (4×4×4 k-mesh) and 22 s (200 k-points) on 4 vCPUs.", "Our DFT code, r²SCAN single point with band energies, 3 runs (8 atoms): from 12 s (5×5×5 k-mesh, bands at 4 k-points) to 27 s (4×4×4 k-mesh, bands at 62 k-points) on 4 vCPUs (AMD EPYC), summing to 55 s.", "Our DFT code, HSE06 single point with band energies (8 atoms, 75 k-points, bands at 4 k-points): 96 s on 16 vCPUs (AMD EPYC).", "Our DFT code, r²SCAN DFPT Γ-point phonons, permittivity and Born charges with their ground state (8 atoms, 5×5×5 k-mesh, 8×8×8 k-mesh for the density and further k-points of its own for the field's response): 89 s on 16 vCPUs (AMD EPYC).", "pydefect, finite-size charge corrections, 24 runs: 2 to 3 s each on 4 vCPUs, summing to 56 s.", "Its runs, timed or not, include those on the perfect crystal, and the semilocal search for the defect's structures."]}}